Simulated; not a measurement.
{"formula": "C21H14ClFO2", "space_group": "P-1", "property": "electric field gradients and quadrupole couplings", "method": {"name": "r²SCAN+rVV10", "program": "dft", "known_error": "In our tests on 74 crystals, 83 quadrupole couplings of various elements lay typically 10% from the measured ones, and within 25% four times in five, though small ones can be far off."}, "notes": ["The gradients are for atoms at rest. Vzz is the tensor's principal value of largest size. A coupling is the size of eQVzz/h, for the isotope's tabulated quadrupole moment Q (Stone, IAEA, INDC(NDS)-0833, 2021). A site's number counts its element's sites in the structure's order.", "Our tests had no ²H. Where water or a CH₃, NH₃ or NH₄ group turns, a measured coupling is an average, and can be far smaller.", "The remaining notes are on the crystal's structure and ground state.", "In a crystal of molecules, the gap in r²SCAN+rVV10 was typically 35 to 45% narrower than by G₀W₀ in our tests."], "caution": "Some of these results are doubtful; see the notes after them.", "structure": {"cell": {"a": 8.776, "b": 9.519, "c": 11.296, "alpha": 101.63, "beta": 103.09, "gamma": 113.5}, "sites": [["C", "2i", -0.0095, 0.061, 0.1819], ["C", "2i", 0.0095, 0.6418, 0.6126], ["C", "2i", 0.0164, 0.1606, 0.1068], ["C", "2i", 0.0421, 0.4941, 0.7597], ["C", "2i", 0.1022, 0.3682, 0.9335], ["C", "2i", 0.1155, 0.6132, 0.705], ["C", "2i", 0.142, 0.5961, 0.2804], ["C", "2i", 0.1353, 0.0559, 0.2572], ["C", "2i", 0.173, 0.4512, 0.4268], ["C", "2i", 0.1665, 0.4681, 0.855], ["C", "2i", 0.1859, 0.2551, 0.106], ["C", "2i", 0.2202, 0.3528, 0.0231], ["C", "2i", 0.2503, 0.5699, 0.3743], ["C", "2i", 0.3059, 0.1514, 0.2613], ["C", "2i", 0.3307, 0.2505, 0.1859], ["C", "2i", 0.3355, 0.1021, 0.6391], ["C", "2i", 0.3879, 0.9849, 0.6039], ["C", "2i", 0.3989, 0.2006, 0.7667], ["C", "2i", 0.4366, 0.9415, 0.1735], ["C", "2i", 0.4894, 0.8235, 0.1399], ["C", "2i", 0.4956, 0.0343, 0.3022], ["H", "2i", 0.0381, 0.6913, 0.0819], ["H", "2i", 0.0664, 0.7336, 0.5702], ["H", "2i", 0.0965, 0.835, 0.9522], ["H", "2i", 0.1396, 1.0129, 0.8166], ["H", "2i", 0.2041, 0.6897, 0.2409], ["H", "2i", 0.258, 0.6826, 0.7358], ["H", "2i", 0.2453, 0.1168, 0.5657], ["H", "2i", 0.3585, 0.4183, 0.0323], ["H", "2i", 0.3413, 0.9092, 0.5048], ["H", "2i", 0.3925, 0.6418, 0.4075], ["H", "2i", 0.352, 0.9622, 0.1007], ["H", "2i", 0.3603, 0.2942, 0.7935], ["H", "2i", 0.4634, 0.3241, 0.188], ["H", "2i", 0.4429, 0.7499, 0.04], ["O", "2i", 0.3252, 0.5327, 0.8675], ["O", "2i", 0.4474, 0.1512, 0.3444], ["Cl", "2i", 0.3046, 0.4191, 0.5462], ["F", "2i", 0.1119, 0.9575, 0.3289]], "relaxed_in": "r²SCAN+rVV10", "starting_structure": "a measured one from the Crystallography Open Database"}, "values": {"sites": {"C1": {"Vzz_1e21_V_per_m2": 2.45, "asymmetry": 0.32}, "C2": {"Vzz_1e21_V_per_m2": 2.58, "asymmetry": 0.29}, "C3": {"Vzz_1e21_V_per_m2": 2.77, "asymmetry": 0.1}, "C4": {"Vzz_1e21_V_per_m2": 2.36, "asymmetry": 0.32}, "C5": {"Vzz_1e21_V_per_m2": 2.04, "asymmetry": 0.52}, "C6": {"Vzz_1e21_V_per_m2": 3.35, "asymmetry": 0.06}, "C7": {"Vzz_1e21_V_per_m2": 3.25, "asymmetry": 0.02}, "C8": {"Vzz_1e21_V_per_m2": -4.21, "asymmetry": 0.92}, "C9": {"Vzz_1e21_V_per_m2": -3.78, "asymmetry": 0.45}, "C10": {"Vzz_1e21_V_per_m2": 4.49, "asymmetry": 0.23}, "C11": {"Vzz_1e21_V_per_m2": 2.42, "asymmetry": 0.2}, "C12": {"Vzz_1e21_V_per_m2": 4.34, "asymmetry": 0.29}, "C13": {"Vzz_1e21_V_per_m2": 2.62, "asymmetry": 0.26}, "C14": {"Vzz_1e21_V_per_m2": -3.01, "asymmetry": 0.87}, "C15": {"Vzz_1e21_V_per_m2": 3.09, "asymmetry": 0.18}, "C16": {"Vzz_1e21_V_per_m2": 3.27, "asymmetry": 0.07}, "C17": {"Vzz_1e21_V_per_m2": 2.27, "asymmetry": 0.32}, "C18": {"Vzz_1e21_V_per_m2": 2.69, "asymmetry": 0.02}, "C19": {"Vzz_1e21_V_per_m2": 1.94, "asymmetry": 0.32}, "C20": {"Vzz_1e21_V_per_m2": 3.28, "asymmetry": 0.14}, "C21": {"Vzz_1e21_V_per_m2": -3.89, "asymmetry": 0.36}, "H1": {"Vzz_1e21_V_per_m2": 2.9, "asymmetry": 0.08, "isotope": "2H", "quadrupole_coupling_size_MHz": 0.201, "highest_NQR_line_MHz": 0.155}, "H2": {"Vzz_1e21_V_per_m2": 2.87, "asymmetry": 0.06, "isotope": "2H", "quadrupole_coupling_size_MHz": 0.198, "highest_NQR_line_MHz": 0.152}, "H3": {"Vzz_1e21_V_per_m2": 2.94, "asymmetry": 0.07, "isotope": "2H", "quadrupole_coupling_size_MHz": 0.203, "highest_NQR_line_MHz": 0.156}, "H4": {"Vzz_1e21_V_per_m2": 2.82, "asymmetry": 0.07, "isotope": "2H", "quadrupole_coupling_size_MHz": 0.195, "highest_NQR_line_MHz": 0.15}, "H5": {"Vzz_1e21_V_per_m2": 2.86, "asymmetry": 0.07, "isotope": "2H", "quadrupole_coupling_size_MHz": 0.198, "highest_NQR_line_MHz": 0.152}, "H6": {"Vzz_1e21_V_per_m2": 2.89, "asymmetry": 0.04, "isotope": "2H", "quadrupole_coupling_size_MHz": 0.199, "highest_NQR_line_MHz": 0.152}, "H7": {"Vzz_1e21_V_per_m2": 2.88, "asymmetry": 0.05, "isotope": "2H", "quadrupole_coupling_size_MHz": 0.199, "highest_NQR_line_MHz": 0.152}, "H8": {"Vzz_1e21_V_per_m2": 2.68, "asymmetry": 0.03, "isotope": "2H", "quadrupole_coupling_size_MHz": 0.185, "highest_NQR_line_MHz": 0.14}, "H9": {"Vzz_1e21_V_per_m2": 2.89, "asymmetry": 0.06, "isotope": "2H", "quadrupole_coupling_size_MHz": 0.199, "highest_NQR_line_MHz": 0.153}, "H10": {"Vzz_1e21_V_per_m2": 2.87, "asymmetry": 0.07, "isotope": "2H", "quadrupole_coupling_size_MHz": 0.199, "highest_NQR_line_MHz": 0.152}, "H11": {"Vzz_1e21_V_per_m2": 2.92, "asymmetry": 0.08, "isotope": "2H", "quadrupole_coupling_size_MHz": 0.202, "highest_NQR_line_MHz": 0.155}, "H12": {"Vzz_1e21_V_per_m2": 2.8, "asymmetry": 0.07, "isotope": "2H", "quadrupole_coupling_size_MHz": 0.194, "highest_NQR_line_MHz": 0.149}, "H13": {"Vzz_1e21_V_per_m2": 2.66, "asymmetry": 0.07, "isotope": "2H", "quadrupole_coupling_size_MHz": 0.184, "highest_NQR_line_MHz": 0.141}, "H14": {"Vzz_1e21_V_per_m2": 2.77, "asymmetry": 0.06, "isotope": "2H", "quadrupole_coupling_size_MHz": 0.192, "highest_NQR_line_MHz": 0.146}, "O1": {"Vzz_1e21_V_per_m2": -16.7, "asymmetry": 0.04, "isotope": "17O", "quadrupole_coupling_size_MHz": 10.4, "highest_NQR_line_MHz": 3.11}, "O2": {"Vzz_1e21_V_per_m2": 18.0, "asymmetry": 0.85, "isotope": "17O", "quadrupole_coupling_size_MHz": 11.2, "highest_NQR_line_MHz": 3.03}, "Cl": {"Vzz_1e21_V_per_m2": 34.7, "asymmetry": 0.17, "Vzz_axis": "towards a neighbouring C", "isotope": "35Cl", "quadrupole_coupling_size_MHz": 68.5, "highest_NQR_line_MHz": 34.4}, "F": {"Vzz_1e21_V_per_m2": 27.5, "asymmetry": 0.2}}}, "ground_state": {"method": "r²SCAN+rVV10", "program": "dft", "energy_above_hull_meV_per_atom": 249, "magnetic_order": "none"}, "notes_on_the_results": {"notes": ["By Löwdin's projections, Cl's p orbital along the axis of Vzz holds 1.27 electrons, and the two across it 1.93 each on average. These counts move charge from anions to cations, so they compare only between sites with like neighbours, and to about 0.03 electron. In our tests such counts followed large changes of a gradient, but not always those of about 10%.", "Where the asymmetry is near 1, Vzz's sign and axis say little.", "The remaining notes are on the crystal's structure and ground state.", "Its volume ends 8% smaller than in the measured structure from which it began. The calculation leaves out thermal and zero-point expansion."]}, "run_times": {"this_property": ["r²SCAN+rVV10 single point with electric field gradients (78 atoms, 60 k-points): 36 s on 16 vCPUs (AMD EPYC).", "r²SCAN+rVV10 single point (78 atoms, 60 k-points): 58 s on 16 vCPUs (AMD EPYC).", "Together these used 25 vCPU-minutes."]}}